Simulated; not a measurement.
{"formula": "PbCu2(SeO3)3", "space_group": "P-1", "property": "orbital make-up of the electronic states", "method": {"name": "r²SCAN+U (U = 3 eV on Cu), with Löwdin's projections of the states", "program": "our DFT code", "known_error": "In our tests on eleven compounds of Cr to Ni, VASP's U, which acts on other orbitals than our DFT code's, gave the d states 1 to 9 points more of the valence edge, in one made the lowest empty state another band's, and moved the d states' centre up by up to 0.4 eV and the anion's p down by up to 0.6 in the five where those were compared, while another choice of orbitals often changes a share by 10 to 60% of itself."}, "notes": ["Our DFT code projects the states on free atoms' orbitals, made orthogonal by Löwdin's method, and our own script averages over energy, so counts and shares are approximate.", "A shell's centre is the mean energy of the middle 80% of its filled states, over all its element's atoms, and its marks are the means around their 10% and 90% points. Its count includes its share of the bonds, so a formally empty shell has one too.", "What a shell has below the lowest energy that is counted, as in the 2s bands of N, O and F, is left out, so its count can be short.", "Energies are from the valence-band top, and states are counted down to −12 eV, or −17 for Pb 6s. A shell may have gaps between its marks, so its centre is a mean and needn't be a level. Weight in a distant band can pull a mark far out, and the centre too.", "The U lowers the filled states of the shell that it acts on and raises the empty ones, so these figures depend on its size.", "The shares of the highest filled and the lowest empty state are means over any states that are degenerate with them. Those within 0.3 eV can differ, since a flatter band nearby can outweigh that state.", "The rest of the states lies in shells that aren't named, such as most elements' outer s, or in no orbital, as between the atoms. Most metals' empty p shells aren't projected on, so their neighbours' counts and shares take in part of that weight.", "These states are calculated without spin–orbit coupling, which would split Pb 6p and Se 4p.", "The remaining notes are on the crystal's structure and ground state.", "In our tests on ten oxides and oxychlorides of divalent Cu, the gap in r²SCAN with a U missed measured ones by 0.4 eV on average, and was from 1.0 too narrow to 0.4 too wide.", "r²SCAN+U can choose the wrong magnetic order, or give one to a crystal that really has none.", "Where Cu is beyond divalent, the gap and the moments can be false: r²SCAN with a U gave both to LaCuO₃, whose films are paramagnetic metals (Wang et al., arXiv:2504.07369, 2025)."], "caution": "The crystal's structure or ground state is in some doubt; see the notes after the results.", "values": {"filled_shells": {"Pb 6s": {"electrons_per_atom": 1.9, "centre_eV": -5.43, "lower_mark_eV": -7.3, "upper_mark_eV": -0.7}, "Pb 6p": {"electrons_per_atom": 0.9, "centre_eV": -3.1, "lower_mark_eV": -6.5, "upper_mark_eV": -1.0}, "Cu 3d": {"electrons_per_atom": 9.2, "centre_eV": -3.33, "lower_mark_eV": -5.5, "upper_mark_eV": -1.4}, "Se 4p": {"electrons_per_atom": 2.1, "centre_eV": -4.91, "lower_mark_eV": -6.9, "upper_mark_eV": -1.3}, "O 2p": {"electrons_per_atom": 4.9, "centre_eV": -2.96, "lower_mark_eV": -6.7, "upper_mark_eV": -0.7}}, "shares_within_0.3_eV_of_the_valence_band_top_percent": {"O 2p": 69, "Cu 3d": 11, "Se 4p": 7, "Pb 6s": 4, "Pb 6p": 1, "the rest": 9}, "shares_within_0.3_eV_of_the_conduction_band_bottom_percent": {"Cu 3d": 65, "O 2p": 25, "Se 4p": 3, "Pb 6p": 1, "the rest": 6}, "shares_of_the_highest_filled_state_percent": {"O 2p": 68, "Pb 6s": 9, "Cu 3d": 8, "Se 4p": 6, "Pb 6p": 1, "the rest": 8}, "shares_of_the_lowest_empty_state_percent": {"Cu 3d": 64, "O 2p": 25, "Se 4p": 3, "Pb 6p": 1, "the rest": 6}}, "structure": {"cell": {"a": 7.824, "b": 9.196, "c": 12.587, "alpha": 82.4, "beta": 73, "gamma": 89.76}, "sites": [["Pb", "2i", 0.0549, 0.1414, 0.3424], ["Pb", "2i", 0.1232, 0.6562, 0.348], ["Cu", "2i", 0.166, 0.2413, 0.0116], ["Cu", "2i", 0.2261, 0.8331, 0.9621], ["Cu", "2i", 0.3771, 0.8318, 0.6985], ["Cu", "2i", 0.4423, 0.437, 0.7045], ["Se", "2i", 0.084, 0.5498, 0.8291], ["Se", "2i", 0.126, 0.1069, 0.8027], ["Se", "2i", 0.323, 0.3716, 0.4945], ["Se", "2i", 0.3617, 0.9051, 0.4472], ["Se", "2i", 0.4332, 0.8795, 0.1299], ["Se", "2i", 0.4456, 0.3702, 0.1288], ["O", "2i", 0.0143, 0.1644, 0.9292], ["O", "2i", 0.0397, 0.8977, 0.2583], ["O", "2i", 0.0456, 0.6425, 0.941], ["O", "2i", 0.1204, 0.3456, 0.4756], ["O", "2i", 0.1349, 0.9218, 0.838], ["O", "2i", 0.1512, 0.8577, 0.4481], ["O", "2i", 0.1815, 0.6822, 0.7165], ["O", "2i", 0.2474, 0.281, 0.1395], ["O", "2i", 0.2581, 0.3812, 0.6352], ["O", "2i", 0.2644, 0.4534, 0.8462], ["O", "2i", 0.2984, 0.9516, 0.5826], ["O", "2i", 0.3456, 0.1039, 0.9493], ["O", "2i", 0.3451, 0.7531, 0.07], ["O", "2i", 0.3677, 0.5564, 0.4392], ["O", "2i", 0.3811, 0.0743, 0.3683], ["O", "2i", 0.386, 0.4318, 0.2546], ["O", "2i", 0.4291, 0.7775, 0.84], ["O", "2i", 0.4379, 0.7728, 0.2498]], "relaxed_in": "r²SCAN+U (U = 3 eV on Cu)", "starting_structure": "a calculated one from the Materials Project"}, "ground_state": {"method": "r²SCAN+U", "program": "our DFT code", "energy_above_hull_meV_per_atom": 0, "magnetic_order": "antiferromagnetic"}, "notes_on_the_results": {"notes": ["The remaining notes are on the crystal's structure and ground state.", "The electrons with a U may settle in several states, and this is the lowest that a search found in this cell."]}, "run_times": {"this_property": ["Our DFT code, r²SCAN+U single point with density of states (60 atoms, 36 k-points, 240-point k-mesh for the density of states, spin-polarised): 66 min on 16 vCPUs (Intel Xeon)."]}}